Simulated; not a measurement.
{"formula": "C23H14N2", "space_group": "P2_1", "property": "Bader charges", "method": {"name": "r²SCAN+rVV10, with Bader's analysis of the density", "program": "our DFT code", "known_error": "In our tests on over 100 crystals, our DFT code's and VASP's mean charges of an element differed by 0.01 e in the median, and by about 0.3 e at most, in perchlorates, where our DFT code's match a calculation with all the electrons."}, "notes": ["Sites are numbered by element in the order of the structure's list, and are given only where an element's atoms differ by 0.05 e or more.", "A Bader charge is not an oxidation state: in a salt it's usually smaller, and in an alloy it also counts how the atoms share the space.", "Our own script averages the atoms' charges, and gives any maximum of the density on a bond between two like atoms of a non-metal or metalloid to those atoms."], "caution": "The crystal's structure or ground state is in some doubt; see the notes after the results.", "structure": {"cell": {"a": 12.999, "b": 3.752, "c": 15.272, "beta": 103.95}, "sites": [["C", "2a", 0.0009, 0, 0.3647], ["C", "2a", 0.0046, 0.9444, 0.2742], ["C", "2a", 0.0844, 0.9145, 0.4379], ["C", "2a", 0.0947, 0.794, 0.2573], ["C", "2a", 0.0994, 0.7057, 0.0898], ["C", "2a", 0.1388, 0.6866, 0.1829], ["C", "2a", 0.1625, 0.5881, 0.0343], ["C", "2a", 0.1757, 0.7589, 0.4217], ["C", "2a", 0.2426, 0.5432, 0.22], ["C", "2a", 0.2407, 0.9098, 0.7622], ["C", "2a", 0.2638, 0.4489, 0.0705], ["C", "2a", 0.2616, 0.5606, 0.3163], ["C", "2a", 0.277, 0.6215, 0.4678], ["C", "2a", 0.2787, 0.9239, 0.8542], ["C", "2a", 0.3043, 0.4249, 0.1628], ["C", "2a", 0.3013, 0.7518, 0.7071], ["C", "2a", 0.3192, 0.6109, 0.5644], ["C", "2a", 0.3284, 0.4998, 0.4014], ["C", "2a", 0.3787, 0.78, 0.8957], ["C", "2a", 0.4025, 0.606, 0.7493], ["C", "2a", 0.421, 0.4583, 0.601], ["C", "2a", 0.439, 0.6215, 0.844], ["C", "2a", 0.4614, 0.4537, 0.6921], ["H", "2a", 0.0212, 0.8136, 0.061], ["H", "2a", 0.0618, 0.5198, 0.7804], ["H", "2a", 0.0706, 0.6141, 0.6222], ["H", "2a", 0.0798, 0.9701, 0.5063], ["H", "2a", 0.1336, 0.607, 0.9616], ["H", "2a", 0.1649, 1.0257, 0.7292], ["H", "2a", 0.232, 0.0514, 0.8953], ["H", "2a", 0.3112, 0.3574, 0.0255], ["H", "2a", 0.3826, 0.3174, 0.1904], ["H", "2a", 0.4053, 0.3753, 0.4135], ["H", "2a", 0.4079, 0.7942, 0.9684], ["H", "2a", 0.4654, 0.3424, 0.5565], ["H", "2a", 0.4615, 0.8358, 0.279], ["H", "2a", 0.5152, 0.5023, 0.8753], ["N", "2a", 0.1722, 0.7111, 0.3321], ["N", "2a", 0.2611, 0.7495, 0.6166]], "relaxed_in": "r²SCAN+rVV10", "starting_structure": "a measured one from the Crystallography Open Database"}, "values": {"mean_charges_e": {"C": 0.08, "H": 0.06, "N": -1.34}, "charges_of_unlike_sites_e": {"C1": -0.04, "C2": 0.0, "C3": 0.01, "C4": 0.39, "C5": -0.02, "C6": -0.01, "C7": -0.03, "C8": 0.39, "C9": -0.01, "C10": -0.04, "C11": -0.03, "C12": 0.35, "C13": 0.02, "C14": -0.04, "C15": -0.01, "C16": 0.53, "C17": 0.64, "C18": -0.03, "C19": -0.04, "C20": -0.01, "C21": -0.04, "C22": -0.04, "C23": -0.04, "H1": 0.06, "H2": 0.06, "H3": 0.09, "H4": 0.1, "H5": 0.03, "H6": 0.06, "H7": 0.04, "H8": 0.04, "H9": 0.05, "H10": 0.07, "H11": 0.03, "H12": 0.04, "H13": 0.06, "H14": 0.04, "N1": -1.41, "N2": -1.27}, "mean_basin_volumes_Å3": {"C": 10.4, "H": 6.7, "N": 13.0}}, "ground_state": {"method": "r²SCAN+rVV10", "program": "our DFT code", "energy_above_hull_meV_per_atom": 184, "magnetic_order": "none"}, "notes_on_the_results": {"notes": ["The remaining notes are on the crystal's structure and ground state.", "Its volume ends 6% smaller than in the measured structure from which it began. The calculation leaves out thermal and zero-point expansion.", "In our tests on crystals of molecules, so narrow a gap in r²SCAN+rVV10 was typically 25 to 40% narrower than HSE06's, which may itself be too narrow."]}, "run_times": {"this_property": ["Our DFT code, r²SCAN+rVV10 single point with Bader charges (78 atoms, 60 k-points): 94 s on 16 vCPUs (Intel Xeon)."]}}